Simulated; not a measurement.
{"formula": "Y5Pd4Si6", "space_group": "Immm", "property": "electric field gradients and quadrupole couplings", "method": {"name": "r²SCAN", "program": "our DFT code", "known_error": "In our tests on 74 crystals, 83 quadrupole couplings of various elements lay typically 10% from the measured ones, and within 25% four times in five, though small ones can be far off."}, "notes": ["The gradients are for atoms at rest. Vzz is the tensor's principal value of largest size. A coupling is the size of eQVzz/h, for the isotope's tabulated quadrupole moment Q (Stone, IAEA, INDC(NDS)-0833, 2021). A site's number counts its element's sites in the structure's order.", "The gradient at Pd is what is left of large parts that cancel. In our repeats of gradients over 0.3 × 10²¹ V/m² that passed our other checks, our DFT code's and VASP's sizes differed by over a quarter at 3 of 36 sites of Pd and 12 of 55 of Pt."], "caution": "Some of these results are doubtful; see the notes after them.", "structure": {"cell": {"a": 4.176, "b": 9.643, "c": 14.01}, "sites": [["Y", "2a", 0, 0, 0], ["Y", "4h", 0, 0.1783, 0.5], ["Y", "4i", 0, 0, 0.276], ["Pd", "8l", 0, 0.2652, 0.1673], ["Si", "4j", 0.5, 0, 0.4143], ["Si", "8l", 0, 0.3747, 0.3463]], "relaxed_in": "r²SCAN", "starting_structure": "a guess, made by putting other elements into another crystal's structure, and relaxing or resizing it with learned potentials"}, "values": {"sites": {"Y1": {"Vzz_1e21_V_per_m2": -2.85, "asymmetry": 0.81}, "Y2": {"Vzz_1e21_V_per_m2": 3.15, "asymmetry": 0.38}, "Y3": {"Vzz_1e21_V_per_m2": 0.78, "asymmetry": 0.83}, "Pd": {"Vzz_1e21_V_per_m2": 6.96, "asymmetry": 0.4, "Vzz_axis": "towards a neighbouring Si", "isotope": "105Pd", "quadrupole_coupling_size_MHz": 111, "highest_NQR_line_MHz": 32.4}, "Si1": {"Vzz_1e21_V_per_m2": -2.17, "asymmetry": 0.9}, "Si2": {"Vzz_1e21_V_per_m2": 2.68, "asymmetry": 0.43}}}, "ground_state": {"method": "r²SCAN", "program": "our DFT code", "energy_above_hull_meV_per_atom": 0, "magnetic_order": "none"}, "notes_on_the_results": {"notes": ["By Löwdin's projections, Pd's d orbitals hold 9.26 electrons, and dxy + dx²−y² − (dxz + dyz)/2 − dz² is −0.01, with z along the axis of Vzz. These counts move charge from anions to cations, so they compare only between sites with like neighbours, and to about 0.03 electron. A positive imbalance makes Vzz more positive, but uneven p orbitals, which aren't counted, often outweigh it.", "At Y1, Y2, Y3, Si1 and Si2, a coarser mesh of k-points may change the gradient by up to a quarter, or by 0.04 × 10²¹ V/m² where it is small.", "Where the asymmetry is near 1, Vzz's sign and axis say little."]}, "run_times": {"this_property": ["Our DFT code, r²SCAN single point with electric field gradients, 2 runs (15 atoms): 8 s (675 k-points) and 14 s (375 k-points) on 16 vCPUs (AMD EPYC).", "Our DFT code, r²SCAN single point (15 atoms, 375 k-points): 16 s on 16 vCPUs (AMD EPYC).", "Together these used 10 vCPU-minutes."]}}